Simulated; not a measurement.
{"formula": "YbRh", "space_group": "Pm-3m", "property": "phonon spectrum", "method": {"name": "harmonic phonons by finite displacements in r²SCAN", "program": "The DFT code for the forces and phonopy 4.13 for the interpolation, with our own scripts for the force constants and sums", "known_error": "In our tests on crystals that r²SCAN makes magnetic metals, the highest optical frequency at Γ, without any longitudinal shift, was typically 4% from the measured one and at worst 19% (12 crystals), but it gave a stable ferromagnet (hcp Co) a large imaginary mode in two programs."}, "notes": ["The force constants are from frozen waves at 6 distinct wavevectors, on a superlattice that is at least 11 Å across.", "The electrons are smeared by 0.15 eV, which weakens any anomaly that comes from the Fermi surface.", "The sums over the modes are given whether or not the crystal survives to each temperature, and leave out anharmonicity, thermal expansion, the electrons' part and the spins' part.", "The k-points can move a metal's low modes far: in our tests a denser mesh raised one by half in one metal, and made a large imaginary one real in another.", "The spectrum is that of this magnetic state, and weak moments that the real metal lacks could hide an instability.", "An instability that the Fermi surface causes between the calculated wavevectors could be missed, as could a weak one to a uniform strain.", "The Debye temperature is that of a Debye spectrum with the same mean frequency, and can lie far from the usual one, which rests on the sound waves.", "The dispersion's lines are in the reciprocal axes of the conventional cell, and run from Γ up to the wave that doubles the primitive cell. A point with * is interpolated, which is least sure for the lowest branches, and can make a real mode imaginary.", "The values leave out spin–orbit coupling.", "The remaining notes are on the crystal's structure and ground state.", "r²SCAN binds trivalent Yb too weakly, by about 0.6 eV for each Yb atom beyond its usual error, and divalent YbCl₂ by 0.4, in our tests against measurement. It also puts Yb's filled 4f levels too high, which narrows the gap of a compound of divalent Yb or closes it.", "r²SCAN can give a metal moments that are too large, or that the real one lacks, and can choose the wrong order."], "structure": {"cell": {"a": 3.361}, "sites": [["Yb", "1a", 0, 0, 0], ["Rh", "1b", 0.5, 0.5, 0.5]], "relaxed_in": "r²SCAN", "starting_structure": "a calculated one from the Materials Project"}, "values": {"has_imaginary_modes": false, "highest_frequency_cm-1": 149, "optical_frequencies_at_gamma_cm-1": [135, 135, 135], "frequencies_at_zone_boundary_cm-1": {"M": [69, 85, 85, 134, 149, 149], "X": [71, 71, 118, 119, 119, 147], "R": [123, 123, 123, 128, 128, 128]}, "dispersion_cm-1": {"(ζ, 0, 0)": {"ζ = 0": [0, 0, 0, 135, 135, 135], "ζ = 1/8*": [22, 22, 46, 133, 133, 136], "ζ = 1/4*": [45, 45, 84, 128, 128, 141], "ζ = 3/8*": [63, 63, 109, 123, 123, 145], "ζ = 1/2": [71, 71, 118, 119, 119, 147]}, "(ζ, ζ, 0)": {"ζ = 0": [0, 0, 0, 135, 135, 135], "ζ = 1/8*": [31, 32, 63, 132, 132, 136], "ζ = 1/4": [57, 59, 112, 121, 126, 141], "ζ = 3/8*": [68, 78, 99, 129, 140, 146], "ζ = 1/2": [69, 85, 85, 134, 149, 149]}, "(ζ, ζ, ζ)": {"ζ = 0": [0, 0, 0, 135, 135, 135], "ζ = 1/8*": [39, 39, 74, 129, 134, 134], "ζ = 1/4*": [76, 76, 106, 125, 134, 134], "ζ = 3/8*": [101, 106, 106, 132, 132, 139], "ζ = 1/2": [123, 123, 123, 128, 128, 128]}}, "density_of_states": {"bin_width_cm-1": 10, "percent_of_modes": [0, 0, 0, 1, 2, 3, 7, 9, 7, 7, 9, 7, 20, 13, 15]}, "mean_frequency_cm-1": 108, "mean_frequency_by_element_cm-1": {"Yb": 101, "Rh": 115}, "debye_temperature_of_the_mean_frequency_K": 207, "widest_gap_cm-1": 0, "zero_point_energy_meV_per_atom": 20.1, "vibrational_free_energy_meV_per_atom": {"50 K": 19, "100 K": 13, "200 K": -14, "298 K": -53, "600 K": -216, "1000 K": -493}, "vibrational_entropy_J_per_K_mol_atoms": {"50 K": 6.1, "100 K": 17.6, "200 K": 33.1, "298 K": 42.7, "600 K": 59.9, "1000 K": 72.6}, "isochoric_heat_capacity_J_per_K_mol_atoms": {"50 K": 12.1, "100 K": 20.3, "200 K": 23.6, "298 K": 24.3, "600 K": 24.8, "1000 K": 24.9}, "isochoric_specific_heat_at_298_K_J_per_g_K": 0.176, "mean_on_site_force_constant_N_per_m": {"Yb": 114, "Rh": 85}, "rms_displacement_along_one_axis_at_298_K_Å": {"Yb": 0.082, "Rh": 0.087}, "rms_displacement_along_one_axis_at_0_K_Å": {"Yb": 0.033, "Rh": 0.039}}, "ground_state": {"method": "r²SCAN", "program": "dft", "energy_above_hull_meV_per_atom": 0, "magnetic_order": "ferromagnetic"}, "notes_on_the_results": {"notes": ["The zone's boundary is listed only where a wave doubles the cell. The softest mode there has 100% of its kinetic energy on Yb. Yb moves furthest.", "The spectrum has no gap wider than 6 cm⁻¹.", "The forces are those of its calculated ferromagnetic order at 0 K."]}, "run_times": {"this_property": ["r²SCAN single point (2 atoms, 6,912 k-points, spin-polarised): 55 s on 4 vCPUs (Intel Xeon).", "r²SCAN single point, 4 runs (spin-polarised): from 4.1 min (2 atoms, 6,912 k-points) to 16 min (4 atoms, 3,456 k-points) on 16 vCPUs (Intel Xeon), summing to 35 min.", "r²SCAN single point, 3 runs (spin-polarised): from 6.3 min (4 atoms, 3,456 k-points) to 4.4 h (8 atoms, 1,728 k-points) on 32 vCPUs (Intel Xeon), summing to 5.9 h.", "r²SCAN single point, with its SCF unconverged, 5 runs (spin-polarised): from 25 min (4 atoms, 3,456 k-points) to 1.9 h (8 atoms, 1,728 k-points) on 16 vCPUs (Intel Xeon), summing to 5.1 h.", "phonopy, phonon spectrum and thermal properties from given force constants (2 atoms): 2 s on 4 vCPUs (Intel Xeon).", "phonopy, phonon density of states from given force constants (2 atoms): 2 s on 4 vCPUs (Intel Xeon).", "phonopy, phonon dispersion from given force constants (2 atoms): 1 s on 4 vCPUs (Intel Xeon).", "Together these used 279 vCPU-hours."]}}